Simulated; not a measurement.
{"material": "amorphous SiO₂/largely crystalline HfO₂ with an oxide layer of 75% Be and 25% Ti", "family": "dipole layers between amorphous silica and largely crystalline hafnia", "design": {"dopant": "Ti", "codopant": "Be", "share": 75}, "added_cations_1e14_per_cm2": {"Be": 5.44, "Ti": 1.81}, "method": "Learned potentials made this structure. NEP89 quenched the two films, and PET-MAD relaxed them, and then, with every mass set to 25 u, melted the middle of the stack at 5000 K, held it at 3200 K for 4.5 ps, cooled it to 1400 K in 9 ps and then to 100 K, and relaxed it. r²SCAN at 500 eV (PAW, Γ point, dipole correction) then relaxed it for up to 12 steps, towards 0.12 eV/Å. Atoms tagged 0 stayed where the potentials put them, and those tagged 2 moved as one body. The undoped stacks' and crystalline oxides' values were calculated beforehand in the DFT code, with the same PAW files. A threshold shift is the vacuum step of a blank, which is the same stack with a layer of HfO₂, less this stack's.", "check_against_measurements": "This method missed its check: for six elements, differences between mean shifts were 0.32 V off, where 0.25 was allowed and predicting no change gives 0.44. That supports a large change's direction, and not its size. The other quantities are unchecked. No measured shift was compared for Be. Measured with Ti alone, in other stacks: about +0.25 V for 1 nm of its oxide (Maeng et al., Applied Physics Letters 96, 082905, 2010).", "limits": "There is no silicon channel, gate metal or fixed charge, and the layer was put at the interface by hand. The potentials have no explicit long-range electrostatics. PET-MAD's energies favour large dipoles more than r²SCAN's do, so it probably exaggerates differences between layers. The slab's free faces can set its gap. The melt's height is fixed by an assumed volume for each oxide, which the added thickness mostly repeats.", "note": "This is one small glass. Its step scatters from glass to glass by 0.6 to 1.2 V, depending on the layer, so only the mean of many is a prediction. A state's shares are as the DFT code divides it among the atoms, and another division would give other shares.", "zero_of_the_shifts": "The blank only adds HfO₂ to HfO₂, which should shift nothing, yet its vacuum step lies 0.26 ± 0.05 V from that of the stack with no layer, for an unknown cause. So the zero of these shifts is unsure by about that much, and those from the blank were mostly more negative than the measured ones.", "threshold_shift_of_all_cells_V": {"mean": 0.125, "standard_error": 0.074, "cells": 128, "mean_from_the_stack_with_no_layer": 0.389}, "r2SCAN": {"vacuum_step_hafnia_less_silica_eV": -2.497, "slab_gap_eV": 3.282, "highest_filled_state_shares": {"O": 0.95, "Si": 0.01, "Hf": 0.04, "Be": 0.0, "Ti": 0.0}, "lowest_empty_state_shares": {"O": 0.4, "Si": 0.0, "Hf": 0.6, "Be": 0.0, "Ti": 0.0}, "threshold_shift_V": 0.822, "largest_force_left_eV_per_angstrom": 0.182, "dopants": {"Be": {"effective_coordination_number": 3.23, "oxygen_bond_angstrom": 1.597, "share_of_its_oxygens_on_Si": 0.41, "share_of_its_oxygens_on_Hf": 0.53}, "Ti": {"effective_coordination_number": 3.85, "oxygen_bond_angstrom": 1.833, "share_of_its_oxygens_on_Si": 0.25, "share_of_its_oxygens_on_Hf": 0.62}}, "Si_O_Si_bridges": 41, "oxygens_on_one_Si": 14, "O_O_bonds": 0}, "structure_from_the_learned_potentials": {"cell_angstrom": [10.5, 10.5, 28.0], "elements": "O O O Si O O O Si Si Si O O O O Si O O O O O O O O O O Si Si O O O Si Si O Si O O Si O O O Si Si Si O Si O O Si O O O O O O O O Si O Si O O Si Si O Si O Si Si O Si O O O Hf O O Hf O O Hf O O O Hf O O Hf Hf Hf O O Hf Hf O O O Hf Hf O O O O O O O Hf O Hf Hf Hf O O O O O O O Hf O O Hf O O Hf O Hf O O O Hf Hf O Hf O O O O O O O O Hf Hf O Be O Be O Ti O O Be Be Be O Ti O O Be O O O", "tags": "100111011010110110000010100110101110001000001010011100100010110000110111221221111112122221112211212222122111121212221111221121111111212112222121111111111111111111", "positions_angstrom": [[9.854, 10.01, 14.784], [8.244, 7.063, 5.179], [1.873, 1.411, 6.998], [3.856, 3.289, 12.124], [3.938, 7.169, 12.263], [2.399, 6.242, 10.171], [1.326, 9.439, 7.267], [6.796, 6.572, 10.58], [9.901, 2.73, 9.7], [7.905, 9.722, 8.474], [7.469, 0.619, 14.225], [9.821, 8.393, 6.457], [6.423, 5.677, 11.872], [0.561, 1.616, 13.706], [4.308, 3.884, 6.387], [1.697, 0.427, 11.819], [6.091, 2.802, 9.622], [9.495, 9.501, 8.804], [7.973, 9.884, 5.263], [5.726, 4.216, 5.664], [7.394, 2.097, 5.531], [3.8, 10.243, 7.492], [1.756, 10.026, 15.516], [7.485, 3.846, 7.58], [7.238, 5.756, 9.283], [7.238, 3.66, 5.967], [0.405, 1.994, 6.747], [0.544, 2.857, 10.882], [5.495, 7.505, 10.251], [1.698, 5.361, 7.734], [4.862, 8.315, 11.538], [2.68, 9.256, 8.115], [3.949, 3.85, 10.611], [2.293, 9.66, 11.153], [8.655, 1.873, 10.24], [7.784, 0.582, 7.593], [1.443, 4.853, 6.203], [3.001, 4.612, 5.693], [4.363, 4.496, 13.155], [8.394, 4.509, 5.189], [8.338, 4.94, 8.438], [3.43, 1.327, 7.388], [1.965, 6.646, 8.673], [0.536, 7.417, 8.73], [7.586, 9.102, 11.361], [4.382, 4.26, 7.991], [9.404, 4.277, 9.444], [0.031, 8.687, 7.86], [7.431, 8.528, 7.436], [2.134, 9.705, 9.552], [3.918, 9.569, 11.273], [8.658, 9.819, 12.317], [0.649, 3.451, 6.11], [0.347, 5.81, 5.4], [7.219, 9.888, 9.936], [4.195, 2.248, 6.3], [9.213, 5.822, 5.715], [9.158, 5.789, 7.342], [5.883, 5.148, 13.318], [9.852, 1.128, 5.867], [1.662, 8.243, 11.723], [0.634, 0.557, 14.9], [8.248, 0.815, 6.039], [3.086, 7.684, 8.054], [8.273, 8.459, 6.02], [10.147, 2.132, 8.143], [2.424, 6.802, 11.708], [4.605, 3.236, 9.264], [3.798, 1.894, 8.86], [8.395, 9.829, 13.951], [1.843, 5.582, 12.606], [8.02, 7.587, 10.965], [9.093, 1.042, 20.546], [5.17, 9.878, 21.246], [3.838, 4.933, 15.788], [3.896, 2.736, 22.444], [5.369, 6.199, 20.934], [2.973, 1.448, 17.212], [3.401, 9.645, 18.482], [1.089, 2.967, 17.181], [1.543, 3.452, 15.197], [7.977, 2.284, 17.989], [0.912, 2.238, 19.072], [2.789, 7.762, 22.19], [1.85, 6.213, 19.324], [1.001, 4.412, 20.751], [5.263, 2.666, 20.904], [7.723, 0.999, 22.082], [0.332, 6.408, 20.734], [4.438, 10.286, 14.474], [5.049, 2.418, 15.508], [6.856, 0.674, 18.4], [2.549, 4.415, 22.053], [3.35, 9.716, 22.639], [8.874, 3.885, 20.202], [6.258, 4.608, 17.312], [10.431, 2.61, 21.01], [2.956, 7.682, 18.41], [5.969, 8.147, 21.735], [6.818, 5.986, 22.431], [3.756, 4.319, 20.408], [6.284, 4.384, 20.527], [4.804, 2.031, 12.418], [8.683, 9.52, 22.044], [1.095, 8.357, 21.281], [10.332, 6.287, 16.718], [4.275, 6.116, 18.462], [5.614, 1.259, 14.064], [8.142, 4.198, 18.273], [7.944, 7.621, 21.605], [8.735, 9.934, 18.2], [9.092, 2.669, 22.563], [0.244, 1.201, 16.408], [1.418, 2.745, 22.616], [1.52, 6.17, 22.495], [1.073, 0.753, 21.075], [0.823, 10.04, 18.802], [7.847, 8.001, 18.412], [6.473, 9.315, 19.37], [8.936, 6.162, 18.28], [10.181, 9.849, 20.482], [3.823, 7.789, 20.532], [3.94, 7.976, 16.574], [2.397, 0.802, 18.988], [6.107, 0.056, 22.821], [5.229, 6.335, 16.428], [7.08, 6.824, 19.929], [5.28, 2.305, 18.781], [5.676, 0.122, 16.964], [3.87, 10.051, 16.308], [4.589, 3.292, 17.16], [9.237, 8.04, 16.593], [7.855, 4.312, 21.929], [1.1, 7.869, 17.412], [6.386, 0.938, 20.517], [9.416, 7.96, 20.064], [7.83, 8.435, 14.415], [6.617, 2.751, 22.412], [9.248, 6.045, 21.941], [3.773, 0.94, 20.568], [3.974, 6.027, 22.453], [10.457, 9.563, 17.004], [2.649, 1.135, 22.214], [2.752, 3.929, 17.941], [1.257, 1.816, 12.11], [10.3, 4.144, 13.107], [0.182, 3.06, 14.265], [1.368, 6.042, 15.384], [2.436, 4.926, 14.557], [9.325, 3.195, 15.148], [10.14, 4.282, 17.421], [8.032, 7.469, 15.543], [1.023, 4.108, 12.074], [7.279, 2.047, 9.853], [6.998, 4.007, 13.689], [8.756, 4.454, 14.15], [2.287, 3.097, 12.526], [6.858, 7.439, 16.773], [3.06, 5.033, 19.047], [6.181, 9.0, 12.211], [8.857, 5.976, 15.277], [5.825, 6.222, 14.509]]}, "structure_after_r2SCAN": {"cell_angstrom": [10.5, 10.5, 28.0], "elements": "O O O Si O O O Si Si Si O O O O Si O O O O O O O O O O Si Si O O O Si Si O Si O O Si O O O Si Si Si O Si O O Si O O O O O O O O Si O Si O O Si Si O Si O Si Si O Si O O O Hf O O Hf O O Hf O O O Hf O O Hf Hf Hf O O Hf Hf O O O Hf Hf O O O O O O O Hf O Hf Hf Hf O O O O O O O Hf O O Hf O O Hf O Hf O O O Hf Hf O Hf O O O O O O O O Hf Hf O Be O Be O Ti O O Be Be Be O Ti O O Be O O O", "tags": "100111011010110110000010100110101110001000001010011100100010110000110111221221111112122221112211212222122111121212221111221121111111212112222121111111111111111111", "positions_angstrom": [[9.78, 9.97, 14.68], [8.244, 7.063, 5.179], [1.873, 1.411, 6.998], [3.823, 3.292, 12.078], [3.958, 7.216, 12.213], [2.362, 6.259, 10.196], [1.326, 9.439, 7.267], [6.804, 6.612, 10.523], [9.856, 2.717, 9.668], [7.905, 9.722, 8.474], [7.445, 0.67, 14.177], [9.821, 8.393, 6.457], [6.49, 5.758, 11.855], [0.293, 1.64, 13.486], [4.308, 3.884, 6.387], [1.768, 0.5, 11.786], [6.085, 2.794, 9.628], [9.495, 9.501, 8.804], [7.973, 9.884, 5.263], [5.726, 4.216, 5.664], [7.394, 2.097, 5.531], [3.8, 10.243, 7.492], [1.871, 10.316, 14.98], [7.485, 3.846, 7.58], [7.227, 5.757, 9.256], [7.238, 3.66, 5.967], [0.405, 1.994, 6.747], [0.495, 2.864, 10.853], [5.496, 7.526, 10.19], [1.698, 5.361, 7.734], [4.873, 8.346, 11.47], [2.68, 9.256, 8.115], [3.905, 3.852, 10.565], [2.326, 9.716, 11.123], [8.635, 1.851, 10.23], [7.784, 0.582, 7.593], [1.443, 4.853, 6.203], [3.001, 4.612, 5.693], [4.44, 4.472, 13.021], [8.394, 4.509, 5.189], [8.338, 4.94, 8.438], [3.43, 1.327, 7.388], [1.965, 6.646, 8.673], [0.536, 7.417, 8.73], [7.576, 9.135, 11.29], [4.382, 4.26, 7.991], [9.384, 4.273, 9.457], [0.031, 8.687, 7.86], [7.431, 8.528, 7.436], [2.105, 9.73, 9.533], [3.948, 9.602, 11.179], [8.643, 9.85, 12.248], [0.649, 3.451, 6.11], [0.347, 5.81, 5.4], [7.184, 9.95, 9.903], [4.195, 2.248, 6.3], [9.213, 5.822, 5.715], [9.158, 5.789, 7.342], [5.865, 5.209, 13.252], [9.852, 1.128, 5.867], [1.685, 8.324, 11.726], [0.526, 0.584, 14.674], [8.248, 0.815, 6.039], [3.086, 7.684, 8.054], [8.273, 8.459, 6.02], [10.147, 2.132, 8.143], [2.429, 6.883, 11.708], [4.605, 3.233, 9.252], [3.798, 1.894, 8.86], [8.303, 9.843, 13.855], [1.802, 5.754, 12.684], [8.031, 7.643, 10.852], [8.371, 1.283, 20.311], [4.448, 10.12, 21.012], [3.452, 5.064, 15.561], [3.174, 2.977, 22.209], [4.647, 6.44, 20.699], [2.711, 1.59, 16.995], [2.956, 9.837, 18.26], [0.434, 3.207, 16.887], [1.441, 3.331, 15.026], [7.531, 2.524, 17.726], [0.329, 2.379, 18.756], [2.067, 8.003, 21.956], [1.007, 6.456, 18.824], [0.279, 4.653, 20.516], [4.541, 2.907, 20.669], [7.001, 1.24, 21.847], [-0.39, 6.65, 20.499], [4.51, 10.192, 14.348], [4.763, 2.487, 15.309], [6.386, 0.978, 18.285], [1.827, 4.656, 21.818], [2.628, 9.958, 22.404], [8.146, 4.064, 20.007], [5.713, 4.795, 17.132], [9.709, 2.851, 20.776], [2.42, 7.916, 18.134], [5.246, 8.389, 21.501], [6.096, 6.228, 22.196], [3.033, 4.56, 20.173], [5.562, 4.626, 20.292], [4.706, 1.978, 12.362], [7.961, 9.762, 21.809], [0.373, 8.598, 21.046], [9.981, 6.511, 16.924], [3.635, 6.284, 18.315], [5.537, 1.255, 14.011], [7.566, 4.433, 18.069], [7.222, 7.862, 21.37], [8.278, 10.174, 18.165], [8.37, 2.91, 22.328], [0.098, 1.172, 16.218], [0.696, 2.986, 22.381], [0.798, 6.412, 22.26], [0.351, 0.994, 20.84], [0.328, 10.124, 18.671], [7.266, 8.229, 18.276], [5.987, 9.557, 19.233], [8.467, 6.368, 18.361], [9.458, 10.09, 20.247], [3.101, 8.03, 20.297], [3.552, 8.12, 16.399], [1.839, 0.988, 18.65], [5.385, 0.297, 22.587], [4.822, 6.452, 16.231], [6.377, 7.037, 19.692], [4.781, 2.567, 18.553], [5.416, 0.3, 16.8], [3.601, 10.187, 16.075], [4.0, 3.359, 16.863], [8.757, 8.179, 16.637], [7.133, 4.554, 21.694], [0.723, 8.24, 16.978], [5.664, 1.179, 20.282], [8.719, 8.209, 19.91], [7.711, 8.458, 14.309], [5.895, 2.993, 22.177], [8.526, 6.286, 21.706], [3.051, 1.181, 20.333], [3.252, 6.268, 22.218], [9.886, 9.794, 16.908], [1.926, 1.377, 21.98], [2.151, 4.084, 17.665], [1.207, 1.837, 12.042], [10.271, 4.259, 13.073], [0.093, 3.061, 14.103], [0.807, 5.813, 15.538], [1.976, 4.996, 14.485], [9.407, 3.302, 15.196], [9.576, 4.496, 17.445], [7.686, 7.533, 15.492], [0.914, 4.035, 11.954], [7.257, 2.005, 9.822], [7.055, 4.152, 13.723], [8.754, 4.618, 14.212], [2.225, 3.175, 12.46], [6.421, 7.573, 16.608], [2.432, 5.202, 18.737], [6.189, 9.017, 12.148], [8.541, 6.048, 15.367], [5.642, 6.285, 14.422]]}, "run_times": ["melt and quench of 2 cells with the learned potential PET-MAD, 64 runs (162 atoms): 3,351 to 7,059 s each on 4 vCPUs (AMD EPYC).", "r²SCAN relaxation, 128 runs (162 atoms): 124 to 1,234 s each on 16 vCPUs (AMD EPYC, Intel Xeon).", "HSE06 single point, 4 runs (162 atoms): 381 to 1,154 s each on 16 vCPUs (AMD EPYC, Intel Xeon)."]}